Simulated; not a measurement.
{"formula": "C4H8ClLiO2", "space_group": "P2_12_12_1", "property": "refractive index and optical absorption", "method": {"name": "r²SCAN+rVV10 by independent particles, moved to HSE06's gap, without excitons, local fields, phonons or spin–orbit coupling", "program": "dft", "known_error": "In our tests on 54 crystals with direct gaps over 1.2 eV, it missed the refractive index measured below the gap by 3% on average, while Abbe numbers were about a quarter too high, and absorption near the edge was often only half the measured."}, "notes": ["The onsets share the error of HSE06's gap. In our tests on 19 crystals other than halides to which it gave over 6 eV, HSE06 missed the measured gap, mostly an edge of absorption, by 0.65 eV on average, and was usually too narrow.", "Coordinates of k are in the reciprocal axes of the conventional cell.", "The remaining notes are on the crystal's structure and ground state.", "The gap in r²SCAN+rVV10 is typically 20 to 30% too narrow, by our tests."], "structure": {"cell": {"a": 7.114, "b": 7.437, "c": 11.359}, "sites": [["Li", "4a", 0.1393, 0.1226, 0.0366], ["H", "4a", -0.0037, 0.0333, 0.4706], ["H", "4a", 0.0391, 0.3333, 0.6042], ["H", "4a", 0.033, 0.8536, 0.6781], ["H", "4a", 0.0441, 0.2429, 0.4002], ["H", "4a", 0.0775, 0.5253, 0.2468], ["H", "4a", 0.0791, 0.0583, 0.7555], ["H", "4a", 0.0978, 0.8663, 0.2964], ["H", "4a", 0.1465, 0.6819, 0.8555], ["C", "4a", 0.0647, 0.0097, 0.2878], ["C", "4a", 0.0844, 0.1008, 0.4059], ["C", "4a", 0.1043, 0.8233, 0.8623], ["C", "4a", 0.1209, 0.9172, 0.7451], ["O", "4a", 0.1894, 0.0897, 0.2033], ["O", "4a", 0.2245, 0.9092, 0.9466], ["Cl", "4a", 0.1827, 0.6298, 0.4813]], "relaxed_in": "r²SCAN+rVV10", "starting_structure": "a measured one from the Crystallography Open Database"}, "values": {"refractive_index_at_long_wavelengths": 1.56, "electronic_permittivity": 2.43, "refractive_index_at_589_nm": 1.57, "refractive_index_at_589_nm_by_polarisation": {"along a": 1.59, "along b": 1.56, "along c": 1.56}, "birefringence_at_long_wavelengths": 0.027, "birefringence_at_589_nm": 0.027, "abbe_number": 66, "onset_of_direct_absorption_at_1_per_μm_eV": 7.2, "onset_above_band_gap_eV": 0.13, "onset_of_direct_absorption_at_10_per_μm_eV": 7.76, "direct_absorption_at_589_nm_per_μm": 0, "efficiency_of_an_ideal_solar_cell_0.5_μm_thick_by_direct_absorption_percent": 0.0}, "ground_state": {"method": "r²SCAN+rVV10", "program": "dft", "energy_above_hull_meV_per_atom": 194, "magnetic_order": "none"}, "notes_on_the_results": {"notes": ["Every transition is moved up by 1.16 eV, which makes the least direct gap 7.12 eV, as in HSE06. The band gap in HSE06 is 7.08 eV, and without phonons nothing is absorbed between the two.", "The transition across r²SCAN+rVV10's least direct gap, at a point near k = (0, 0.1, 0), is weak: its Kane energy 2|p|²/m is 0.03 eV, as a mean over polarisations (0.03 along a, 0.00 along b and 0.05 along c). The first transition at that point whose mean Kane energy is 1 eV or more lies 0.73 eV higher.", "Some polarisation reaches 1 per μm at 7.17 eV, and at 7.40 eV all of them do, a spread of 0.23 eV. By axis, it is first reached at 7.40 eV along a, 7.17 eV along b and 7.26 eV along c.", "Up to 14 eV, the mean ε₂, smoothed, has a peak of 1.8 at 9.6 eV."]}, "run_times": {"this_property": ["HSE06 single point with band energies (64 atoms, 8 k-points, bands at 6 k-points): 1.7 min on 16 vCPUs (AMD EPYC).", "r²SCAN+rVV10 single point with independent-particle optics, 2 runs (64 atoms, 36 k-points): 36 s (1 k-point for the optics, 109 empty bands) and 4.5 min (158 empty bands) on 16 vCPUs (AMD EPYC).", "Together these used 1.8 vCPU-hours."]}}